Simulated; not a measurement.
{"defect": "a dangling bond on Si, backed by two Si and one O", "passivant": "S", "place": "0.5 Å into the Si from interface 4, the lower (001) face of Si under SiO₂", "stack": "HfO₂/SiO₂ on Si(001)", "series": ["one dangling bond's passivants (at H114, a dangling bond on Si, backed by two Si and one O) in a stack of HfO₂/SiO₂ on Si(001), by the passivant", "S on the dangling bonds in a stack of HfO₂/SiO₂ on Si(001)", "S, at the dangling bond that H114 leaves in a stack of HfO₂/SiO₂ on Si(001), and in stacks of the same bonding, by the channel's share of Ge"], "model": "The clean cell has 289 atoms and is 10.9 × 10.9 Å in the plane. It repeats 16 Å of Si, 6 Å of amorphous SiO₂, 10 Å of amorphous HfO₂ and 6 Å of amorphous SiO₂, with no vacuum. The cell is a periodic stack of 16 Å of Si(001), at its own r²SCAN lattice in the plane, and 10 Å of amorphous HfO₂, of about 9.5 g/cm³, with 6 Å of amorphous SiO₂ between them on each side. The channel's two faces have 24 Si–O and 4 Si–H bonds, and 2 Si–Si between their own atoms. The film has just enough oxygen to close every shell. The learned potentials NEP89 and PET-MAD melted the film and cooled it over about 160 ps, with restraints that kept the faces' chosen bonds, the layers and a small dipole, and kept it from crystallising. It was chosen from several such quenches for a clean gap and a weak field in the channel, in r²SCAN. r²SCAN made and undid 24 defects in it, to let it settle, and relaxed its atoms and its period. A real interface has many local structures, and this is only one model.", "method": "Plane-wave PAW DFT in our DFT code, with waves that fade out about a cutoff of 510 eV and end at 561, the one k-point (¼, ¼, ¼) and 0.01 eV of Gaussian smearing. The meta-GGA r²SCAN and the screened hybrid HSE06 each relaxed all the atoms, at a fixed lattice. The learned potential PET-MAD, which knows no charge, relaxed 10 starts of the bare defect and 40 with the passivant, and proposed their forms. Rough neutral single points, and then the relaxed states' orbitals, suggested which charges could be stable with the Fermi level between about -1.6 and 2.7 eV on HSE06's scale below. No charge past ±4 was tried, nor past ±2 in a cell that differs from the clean one only by an O atom or an added H. r²SCAN relaxed the likeliest forms, and any that were built by rule, with the charge +1, 0 or −1 when bare and +3, +2, +1, 0 or −1 with the passivant. In each charge that the passivated one held, it also relaxed any new form among the lowest two that another learned potential found from those forms and 32 or more distortions. For the passivated defect that search had two rounds, whose starts and forms are counted together, repeats included. The second had more and other distortions, and handed up to twice as many forms to r²SCAN. HSE06 relaxed the lowest of them, and further starts. Each charge's lowest state was then solved again with a free spin and a search for lower electronic states. A charge counts only if it stays at the defect, and its periodic images are removed by this study's own solution of Komsa and Pasquarello's model for layered dielectrics. The single points are only of the charges that HSE06 holds. So small a cell can't show a shallow level. A layer's band edges are calculated apart, in the same functional on a k-mesh, and lined up by the potential at its inner atoms. They are the bulk material's, and lack a thin layer's confinement, though a monolayer's are those of the lone sheet. A crystal's have r²SCAN's shift from spin–orbit coupling, which nothing else has, and a glass's lie in the tails of its bands. No energy has vibrations or temperature.", "known_errors": "Against 10 measured activation energies of H₂'s reaction with dangling bonds and of the H's loss, with zero-point terms, HSE06 was 0.35 eV off on average (16% of their size). That missed our marks, but beat predicting no change between like cases. The others' mean misses were: HISS 0.36 eV (17%), r²SCAN 0.39 eV (18%). At the Si and Ge of a channel, its barriers counted from H₂ in the gas were on average 0.33 eV too low (21%), and its energies to free an H atom 0.48 eV too high (18%). Some of the measured barriers count from H₂ dissolved in the oxide, which could move that first error by 0.1 eV (6%) either way. Those are all in Si, SiGe, SiC or SiO₂, and no other material's, passivant's or step's energy was checked. r²SCAN's anharmonic X–H stretches were on average 2.6% from 12 measured ones, some of them on free surfaces. That failed our check, as it did no better between like cases than predicting no change. Against 10 measured levels of dangling bonds at Si and SiC under SiO₂, HSE06 was 0.58 eV off on average (28% of the gap). That failed our check, as it did no better between like cases than predicting no change. On Si its +1/0 levels were on average 0.31 eV too low (28%), and its 0/−1 levels 0.13 eV too high (12%). On SiC those of a C adatom over a second-layer C, which may not be the measured centre, were 2.01 eV too high (62%). Against 46 measured levels of main-group defects in bulk crystals, placed in the middle of such stacks' channels, HSE06 gave a value for 43, and was 0.13 eV off on average (7% of the gap). That missed our marks, but beat predicting no change between like cases. Against 24 measured levels of transition metals placed likewise, HSE06 was 0.18 eV off on average (13% of the gap). That passed our check. Against 9 measured levels in insulators, which are less surely assigned, HSE06 gave a value for 7, and was 0.54 eV off on average (8% of the insulator's calculated gap), mostly too low. That missed our marks, but beat predicting no change between like cases. Against 36 measured valence offsets at insulators, HSE06 was 0.73 eV off on average (36% of their size), mostly too low. That missed our marks, but beat predicting no change between like cases. HSE06's isotropic hyperfine couplings were a median of 22% from 9 measured ones. That missed our marks, but beat predicting no change between like cases. This stack's HSE06 barrier for holes from Si into amorphous SiO₂, as a mean over its interfaces, is 0.61 eV (14%) under the median of 4 laboratories' measurements. This stack's HSE06 barrier for holes from amorphous HfO₂ into amorphous SiO₂, as a mean over its interfaces, is 0.54 eV (53%) under the median of 2 laboratories' measurements. This stack's HSE06 barrier for electrons from the valence edge of Si into amorphous SiO₂, as a mean over its interfaces, is 0.63 eV (15%) under the median of 2 laboratories' measurements. A 4×4 k-mesh moved r²SCAN's formation energies of seven defects by up to 0.03 eV (about 1%) in a stack on Si that is 12 Å wide, and a Si vacancy's by 0.18 eV (about 5%) in one of 11 Å. The search for forms had one round unless the method says two, and it can miss a lower one, above all in a glass. After one round, a harder search put some charge over 0.1 eV lower in r²SCAN in 18 of 70 random defects, by 0.55 eV on average (19% of those formation energies) and up to 1.3. After two, a third round did so in 8 of 50 others, by 0.47 eV on average (23% of those formation energies) and up to 1.0. A state with fewer than two unpaired electrons had our DFT code's light search for lower electronic states, and its standard one lowered none of 180 such states. In 139 defects, VASP's r²SCAN levels on the same structures differed by 0.02 eV on average (0.8% of the first layer's HSE06 gap). In 73 cases drawn at random, a wider search from another seed found a passivated form over 0.1 eV lower in r²SCAN for 21, by up to 3.44 eV (74% of its binding energy). In 69 cases, VASP's r²SCAN binding energy on the same structures differed by 0.03 eV on average (0.5%).", "notes": ["The stack was built round an H atom at this site, so a larger passivant may have less room than one that was there as the insulator grew.", "In each charge the search preferred forms in which the passivant stays as a cap on that atom. One with other bonds can be lower.", "In HSE06 the passivant isn't only a cap, as it also bonds to other atoms: in charge +1 and 0, Si7. Such a charge's energies aren't those of one bond.", "With the passivant: In charge 0 the atoms ended in different forms in HSE06 and r²SCAN, so part of their difference is one of structure.", "With the passivant: In HSE06's charge +1 and 0 the defect's rebonding has left Si16 short of a bond, about 6 Å away and 1.9 Å into the Si from interface 4, the lower (001) face of Si under SiO₂. In charge 0 an unpaired electron is centred there. A carrier on such an atom counts as staying at the defect, but the place given and the model of the images don't follow it there. ", "With the passivant: The defect may have further levels in its own layer's wider gap, since a charge whose orbital lies in the bands of Si can't be kept on it here.", "With the passivant: In charge −1 it lies 0.8 Å into the amorphous SiO₂ from interface 4, the lower (001) face of Si under SiO₂."], "conventions": "Edges, levels and orbitals count from each functional's own valence edge of Si, where that layer comes nearest to the bare defect. A built-in field makes that edge vary with depth, which moves any energy that changes the charge. A binding energy is what it takes to remove the passivant, and a reaction energy is negative where passivation gives energy off. A solid element has its r²SCAN structure, a dense k-mesh, and no spin unless it's Cr, Mn, Fe, Co or Ni. An energy at an edge or at mid-gap has the Fermi level there in Si, and each defect in its lowest held charge. Atoms keep their numbers in the clean stack, added ones follow those, and z runs across the layers. Each near atom is at its periodic image nearest the defect, so a bond may cross the cell's edge. An IAO charge is an atom's charge in our DFT code's intrinsic atomic orbitals.", "band_edges_eV": {"HSE06": {"Si": {"valence": 0.0, "conduction": 1.13}, "amorphous HfO₂": {"valence": -3.22, "conduction": 2.34}, "amorphous SiO₂": {"valence": -3.77, "conduction": 3.7}}, "HISS": {"Si": {"valence": 0.0, "conduction": 1.41}, "amorphous HfO₂": {"valence": -3.63, "conduction": 2.73}, "amorphous SiO₂": {"valence": -4.29, "conduction": 4.25}}, "TASK": {"Si": {"valence": 0.0, "conduction": 1.0}, "amorphous HfO₂": {"valence": -2.97, "conduction": 2.35}, "amorphous SiO₂": {"valence": -3.56, "conduction": 4.93}}, "r²SCAN": {"Si": {"valence": 0.0, "conduction": 0.76}, "amorphous HfO₂": {"valence": -2.72, "conduction": 1.73}, "amorphous SiO₂": {"valence": -3.18, "conduction": 3.18}}, "G₀W₀ from HSE06, in the bulk crystal, on HSE06's scale, with no like correction to the defect's levels": {"known_error": "G₀W₀'s edges aren't shown to be better than the hybrids'. It has no vertex terms or vibrations, its gap of Si is 1.41 eV, or 26% over the 1.12 measured at room temperature, and a start from r²SCAN made seven crystals' gaps 6 to 15% narrower.", "Si": {"valence": -0.55, "conduction": 0.86}}}, "binding_energy_eV": {"against a free S atom": {"with both in charge +1": {"HSE06": 3.87, "HISS": 3.75}, "with both in charge 0": {"HSE06": 3.84, "HISS": 3.77, "r²SCAN": 4.15}, "with both in charge −1": {"HSE06": 4.64, "HISS": 4.73, "r²SCAN": 4.91}, "at the valence edge": {"HSE06": 3.87, "HISS": 3.75, "r²SCAN": 4.15}, "at mid-gap": {"HSE06": 4.11, "HISS": 3.98, "r²SCAN": 4.45}, "at the conduction edge": {"HSE06": 4.64, "HISS": 4.68, "r²SCAN": 4.82}}}, "reaction_energy_at_mid-gap_eV": {"exchanging atoms with orthorhombic S₈": {"HSE06": -1.27, "HISS": -1.29, "r²SCAN": -1.5}, "from H₂S, giving off H₂": {"HSE06": -0.84, "HISS": -0.79, "r²SCAN": -1.22}}, "effect on the gap of Si": {"bare, it has a deep level in the gap; with the passivant, it has a deep level in the gap": ["HSE06", "HISS"], "bare, it has a deep level in the gap; with the passivant, it has the charge −1 across the gap, as a fixed charge or an ionised acceptor": ["TASK"], "bare, it is neutral across the gap; with the passivant, it has a deep level in the gap": ["r²SCAN"]}, "lowest_held_charges_as_the_Fermi_level_rises_through_that_gap": {"bare": {"HSE06": ["+1", "0", "−1"], "HISS": ["+1", "0"], "TASK": ["0", "−1"], "r²SCAN": ["0"]}, "passivated": {"HSE06": ["+1", "0", "−1"], "HISS": ["+1", "0", "−1"], "TASK": ["−1"], "r²SCAN": ["0", "−1"]}}, "charge_transition_levels_eV": {"bare": {"+1/0": {"HSE06": 0.24, "HISS": 0.35, "TASK": -0.19, "r²SCAN": -0.03}, "0/−1": {"HSE06": 1.09, "HISS": 1.45, "TASK": 0.81, "r²SCAN": 0.84}}, "passivated": {"+1/0": {"HSE06": 0.28, "HISS": 0.34, "TASK": 0.09}, "0/−1": {"HSE06": 0.29, "HISS": 0.49, "TASK": -0.35, "r²SCAN": 0.08}}}, "agreement_of_the_functionals": {"spread_of_the_binding_energy_at_mid-gap": "0.47 eV, or 11% of HSE06's binding energy", "all_give_the_reaction_with_the_elements_one_sign": true}, "bare_at_mid-gap_in_HSE06": [{"charge": "0", "net_spin_moment_mu_B": 1, "atoms": [{"atom": "Si4", "bonds_angstrom": {"O110": 1.639, "Si10": 2.335, "Si15": 2.344}, "bond_angles_degrees": [103.5, 103.7, 115.3], "iao_charge": 0.53, "iao_charge_in_the_clean_stack": 0.7}], "largest_move_of_a_host_atom_angstrom": {"within 5 Å": 0.03, "beyond": 0.01}, "hirshfeld_spins": {"Si4": 0.59}, "hyperfine_couplings_MHz": [{"atom": "Si4", "isotope": "Si-29", "isotropic": -445.8, "principal_values": [-576.1, -382.0, -379.4]}, {"atom": "Si15", "isotope": "Si-29", "isotropic": -39.5, "principal_values": [-52.4, -34.1, -32.2]}, {"atom": "Si10", "isotope": "Si-29", "isotropic": -35.4, "principal_values": [-52.0, -27.9, -26.2]}, {"atom": "O110", "isotope": "O-17", "isotropic": -28.4, "principal_values": [-45.4, -20.3, -19.6]}], "localised_orbitals": [{"eV": -0.21, "spin": "up", "filling": 1.0, "share_on_the_near_atoms": 0.72, "largest_shares": {"Si4": 0.39, "Si10": 0.07, "Si15": 0.07}}, {"eV": 1.5, "spin": "down", "filling": 0.0, "share_on_the_near_atoms": 0.47, "largest_shares": {"Si4": 0.22, "Si10": 0.05, "Si15": 0.05}}], "included_correction_for_periodic_images_eV": 0.0}], "passivated_in_HSE06": [{"charge": "+1", "net_spin_moment_mu_B": 0, "atoms": [{"atom": "S290", "bonds_angstrom": {"Si4": 2.144, "Si7": 2.17}, "bond_angles_degrees": [87.3], "iao_charge": -0.39}, {"atom": "Si4", "bonds_angstrom": {"O110": 1.626, "S290": 2.144, "Si15": 2.333, "Si10": 2.363}, "bond_angles_degrees": [94.2, 99.3, 108.2, 108.9, 114.6, 130.7], "iao_charge": 0.77, "iao_charge_in_the_clean_stack": 0.7}, {"atom": "Si7", "bonds_angstrom": {"O117": 1.628, "O108": 1.63, "S290": 2.17, "Si15": 2.322}, "bond_angles_degrees": [93.8, 103.8, 104.1, 111.8, 115.1, 128.5], "iao_charge": 1.18, "iao_charge_in_the_clean_stack": 1.07}, {"atom": "Si16", "bonds_angstrom": {"Si21": 2.294, "Si6": 2.297, "Si24": 2.323}, "bond_angles_degrees": [100.5, 122.1, 127.9], "iao_charge": 0.18, "iao_charge_in_the_clean_stack": -0.11}], "new_bonds_angstrom": {"Si4–S290": 2.14, "Si7–S290": 2.17}, "broken_bonds_angstrom": {"Si7–Si16": 3.81}, "largest_move_of_a_host_atom_angstrom": {"within 5 Å": 1.12, "beyond": 0.37}, "included_correction_for_periodic_images_eV": -0.1}, {"charge": "0", "net_spin_moment_mu_B": 1, "atoms": [{"atom": "S290", "bonds_angstrom": {"Si4": 2.147, "Si7": 2.182}, "bond_angles_degrees": [87.6], "iao_charge": -0.42}, {"atom": "Si4", "bonds_angstrom": {"O110": 1.631, "S290": 2.147, "Si15": 2.322, "Si10": 2.348}, "bond_angles_degrees": [93.8, 99.6, 107.7, 109.0, 115.3, 130.5], "iao_charge": 0.75, "iao_charge_in_the_clean_stack": 0.7}, {"atom": "Si16", "bonds_angstrom": {"Si21": 2.307, "Si6": 2.316, "Si24": 2.342}, "bond_angles_degrees": [95.6, 115.3, 119.1], "iao_charge": -0.04, "iao_charge_in_the_clean_stack": -0.11}, {"atom": "Si7", "bonds_angstrom": {"O108": 1.624, "O117": 1.632, "S290": 2.182, "Si15": 2.312}, "bond_angles_degrees": [93.2, 104.0, 106.0, 110.3, 113.7, 129.6], "iao_charge": 1.17, "iao_charge_in_the_clean_stack": 1.07}], "new_bonds_angstrom": {"Si4–S290": 2.15, "Si7–S290": 2.18}, "broken_bonds_angstrom": {"Si7–Si16": 3.49}, "largest_move_of_a_host_atom_angstrom": {"within 5 Å": 1.14, "beyond": 0.11}, "hirshfeld_spins": {"Si16": 0.5}, "hyperfine_couplings_MHz": [{"atom": "Si16", "isotope": "Si-29", "isotropic": -296.5, "principal_values": [-426.4, -232.4, -230.5]}, {"atom": "Si30", "isotope": "Si-29", "isotropic": -34.8, "principal_values": [-46.1, -29.6, -28.7]}, {"atom": "Si7", "isotope": "Si-29", "isotropic": -31.8, "principal_values": [-35.6, -30.1, -29.6]}, {"atom": "Si4", "isotope": "Si-29", "isotropic": -12.0, "principal_values": [-19.0, -8.7, -8.4]}], "included_correction_for_periodic_images_eV": 0.0}, {"charge": "−1", "net_spin_moment_mu_B": 0, "atoms": [{"atom": "S290", "bonds_angstrom": {"Si4": 2.021}, "iao_charge": -0.68}, {"atom": "Si4", "bonds_angstrom": {"O110": 1.642, "S290": 2.021, "Si10": 2.397, "Si15": 2.402}, "bond_angles_degrees": [95.8, 99.2, 104.2, 113.2, 116.4, 123.7], "iao_charge": 0.78, "iao_charge_in_the_clean_stack": 0.7}], "new_bonds_angstrom": {"Si4–S290": 2.02}, "largest_move_of_a_host_atom_angstrom": {"within 5 Å": 0.34, "beyond": 0.11}, "localised_orbitals": [{"eV": -0.56, "spin": "both", "filling": 1.0, "share_on_the_near_atoms": 0.8, "largest_shares": {"S290": 0.61}}, {"eV": -0.2, "spin": "both", "filling": 1.0, "share_on_the_near_atoms": 0.41, "largest_shares": {"S290": 0.24}}, {"eV": 0.15, "spin": "both", "filling": 1.0, "share_on_the_near_atoms": 0.5, "largest_shares": {"S290": 0.2, "Si15": 0.08, "Si10": 0.07, "Si4": 0.05}}], "included_correction_for_periodic_images_eV": 0.03, "near_atoms_angstrom": {"Si4": [-0.79, -0.02, 0.37], "S290": [-0.04, 0.44, -1.45], "Si15": [0.7, -1.13, 1.89], "O110": [-1.98, -1.15, 0.31], "Si10": [-1.99, 1.53, 1.74], "Si7": [2.32, -2.38, 0.76], "O115": [2.31, 2.76, -0.63], "O117": [1.95, -3.03, -0.69], "O108": [3.46, -1.26, 0.48], "Si3": [-2.95, -2.38, 0.67], "Si23": [2.12, 0.19, 3.26], "O152": [0.33, 3.58, -2.17], "Si20": [-0.51, -2.53, 3.34], "Si185": [1.92, 3.18, -2.12], "Si18": [-0.62, 2.87, 3.18], "O177": [3.31, -1.49, -2.43], "Si257": [2.55, -2.9, -2.19], "O199": [2.4, 2.03, -3.14], "Si19": [-3.31, 0.18, 3.2]}}], "higher_forms_with_the_passivant": {"charge 0": {"HSE06": [{"eV_higher": 0.13, "net_spin_moment_mu_B": 1, "new_bonds_angstrom": {"Si4–S290": 2.0}}], "r²SCAN": [{"eV_higher": 0.09, "net_spin_moment_mu_B": 1, "new_bonds_angstrom": {"Si4–S290": 2.15, "Si7–S290": 2.19}, "broken_bonds_angstrom": {"Si7–Si16": 3.49}}]}}, "charges_tried_and_not_held_with_the_passivant": {"r²SCAN": {"+3": "a hole lay in the stack's own filled states, wholly or in part", "+2": "a hole lay in the stack's own filled states, wholly or in part", "+1": "a hole lay in the stack's own filled states, wholly or in part"}}, "binding_energy_in_a_second_code_eV": {"about": "r²SCAN single points on the same structures, against a free S atom, with both cells in charge 0 and no correction for their images.", "VASP 6.6.1": 4.09, "our DFT code": 4.12}, "run_times": ["r²SCAN relaxation in our DFT code, 8 runs (288 to 289 atoms): 156 to 419 s each on 16 vCPUs (AMD EPYC).", "search of the defect's forms with the learned potential PET-MAD, 3 runs (288 to 289 atoms): 217 to 451 s each on 16 vCPUs (AMD EPYC).", "r²SCAN single point with a search for lower states in our DFT code, 4 runs (288 to 289 atoms): 178 to 236 s each on 32 vCPUs (AMD EPYC).", "r²SCAN rough single points on the proposed forms in our DFT code, 2 runs (288 to 289 atoms): 101 to 313 s each on 16 vCPUs (AMD EPYC, Intel Xeon).", "HSE06 relaxation in our DFT code (289 atoms): 481 s on 32 vCPUs (AMD EPYC).", "HSE06 single point with a search for lower states in our DFT code, 5 runs (288 to 289 atoms): 65 to 85 s each on one H100.", "HSE06 relaxation in our DFT code, 2 runs (288 atoms): 23 s each on one H200.", "HSE06 relaxation in our DFT code, 5 runs (288 to 289 atoms): 23 to 52 s each on one H100.", "HSE06 single point with a search for lower states in our DFT code, 2 runs (288 atoms): 70 s each on one H200.", "HISS single point with a search for lower states in our DFT code, 4 runs (288 to 289 atoms): 90 to 111 s each on one H200.", "TASK single point with a search for lower states in our DFT code, 4 runs (288 to 289 atoms): 183 to 395 s each on 32 vCPUs (AMD EPYC).", "r²SCAN relaxation in our DFT code, 11 runs (289 atoms): 16 to 35 s each on one H100.", "relaxations with a learned potential, and not DFT, 4 runs (289 atoms): 6 to 9 s each on one shared H100.", "r²SCAN single point with a search for lower states in our DFT code, 2 runs (289 atoms): 21 to 24 s each on one H100.", "HISS single point with a search for lower states in our DFT code, 3 runs (289 atoms): 90 to 96 s each on one H100.", "TASK single point with a search for lower states in our DFT code, 3 runs (289 atoms): 30 to 34 s each on one H100."]}